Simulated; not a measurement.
{"material": "amorphous InGaZnO₄", "defect": "Ta in place of In", "method": "These results are calculated by density functional theory, in the hybrid HSE06 unless a key names another functional. The film is modelled by 6 periodic cells, with no surface, which were chosen from 8 for a low energy and a wide gap. First the learned potential PET-MAD-S 1.6 quenched them from the melt at about 60 K/ps, with springs to keep hot anions from pairing. r²SCAN then aged each by keeping whichever of over 100 local disturbances lowered it, and r²SCAN+rVV10 relaxed it to zero stress. Plain r²SCAN then relaxed its atoms once more. Each site is a random In atom of a cell. The film only relaxes about the defect, and isn't melted or annealed with it, so an impurity that was there during growth may be bonded otherwise. Our plane-wave PAW DFT code relaxed each charge at fixed volume and spin, first in r²SCAN (500 eV) from distorted starts and from the neighbouring charges' structures, and then in HSE06 (450 eV) from the best of those, at the k-point (¼, ¼, ¼), with Γ too for the band edges. Spin–orbit coupling and zero-point motion are left out. Charged cells have Kumagai and Oba's correction, and vertical levels that of Gake et al., both in our own code, with the film's dielectric constants from perturbation theory in r²SCAN, at Γ in one to three of its cells. A carrier that is trapped away from the defect gets a point charge of its own, even in a neutral cell. Where such a neutral has one pair and no spin, the defect's point charge is shifted by the dipole of the ions' moves. With a distant carrier the correction is rough, and can be off by more than the error stated below.", "known_error": "In our tests, mostly on vacancies, H and main-group guests in oxides and nitrides, a site's thermodynamic level in HSE06 moved by 0.05 eV in VASP at the same structures (root mean square), by 0.2 in a cell four times as large, and by 0.2 with 60% more starts, which moved a mean of six sites by 0.1. Most hardly moved, and a few by 1 eV or more. Those starts moved HSE06's vertical levels by 0.4 eV, and formation energies in both HSE06 and r²SCAN by 0.2, apart from two sites in Si₃N₄. Where we compared them, HSE06's gaps of such cells lay from about 1.5 eV under measured ones (SiO₂ and AlN) to about 1 over (Nb₂O₅), so whether a level near an edge is in a real film's gap isn't settled.", "check_against_measurements": "In HSE06, eleven vertical levels in amorphous oxides were 0.9 eV from measured absorption, photoemission and detrapping energies (root mean square), which misses our bar of 0.6, though an absorption also has the attraction that these leave out. The error in a change was 1.2 eV, against 2.1 for predicting none. HSE06's thermodynamic levels in two silicate glasses failed against redox potentials in melts: under 80% of pairs were in order, and changes were worse than predicting none. A melt compensates each charge and these cells don't, and the errors follow the defect's charge, by about 1 eV for each unit.", "definitions": "A level is the Fermi level at which two relaxed charges are equal in energy, whatever barrier lies between them. A vertical level keeps the atoms of its first charge, and has no attraction between electron and hole. Each method's edges are its own highest filled and lowest empty levels of the same cell with nothing added. They can be tail states, and they and the film's own traps can lie on the miscoordinated atoms that a fast quench leaves. U is the level at which a charge gains an electron less that at which it loses one. It is given only at sites where every carrier is on or beside the defect, and the spin on the Ta changes in both steps with no bond between anions made or broken, so its mean needn't be the difference of the mean levels. A carrier counts as spread if under about half of it lies in a sphere of 15 atoms' volume. So small a cell can't hold a shallow, hydrogen-like state. A state with no unpaired electron is spin-restricted. Each method has its own state of each charge, which is the lowest that it found before any correction, except that one with a spread carrier has to be 0.7 eV lower to count, and one with a carrier trapped elsewhere 0.5 eV. Charges that weren't tried can be lower, as the film itself can trap further carriers. A bond is any contact within 0.45 Å of the covalent radii's sum that no third atom bridges at over 80°. But two cations, or two anions, that have two N or O neighbours in common count as bonded only if they share a filled orbital near the gap. Formation energies have the Fermi level at the method's own valence edge, and exchange atoms with bcc Ta and tetragonal In. They leave out what the glass itself gained, where undoing the defect shows a gain. If the Ta held all the change, its formal valence would be the charge plus 3.", "charges_tried": ["+2", "+1", "0", "−1"], "sites": 6, "levels": [{"charges": "+2/+1", "above_valence_edge_in_hse06_ev": {"mean": 2.84, "sites": 1}, "below_conduction_edge_in_hse06_ev": {"mean": -0.33, "sites": 1}, "above_valence_edge_by_site_in_hse06_ev": [null, null, null, null, 2.84, null], "above_valence_edge_in_r2scan_ev": {"mean": 1.93, "sites": 1}, "notes_on_hse06": ["At 5 of the 6 sites there is no value, as a carrier is spread over the cell at charge +1.", "At 1 of the 6 sites it lies above the conduction edge, so charge +1 is at best metastable.", "At 1 of the 6 sites a carrier lies mainly on the film's atoms beyond the defect's first neighbours at charge +1, in a trap that the film has anyway or that the defect made."]}, {"charges": "+1/0", "above_valence_edge_in_hse06_ev": {"mean": 2.53, "sites": 1}, "below_conduction_edge_in_hse06_ev": {"mean": -0.02, "sites": 1}, "above_valence_edge_by_site_in_hse06_ev": [null, null, null, null, 2.53, null], "above_valence_edge_in_r2scan_ev": {"mean": 1.75, "sites": 1}, "notes_on_hse06": ["At 3 of the 6 sites there is no value, as a carrier is spread over the cell at charge +1.", "At 2 of the 6 sites there is no value, as a carrier is spread over the cell at charge +1 and 0.", "At 1 of the 6 sites it lies above the conduction edge, so charge 0 is at best metastable.", "At 1 of the 6 sites a carrier lies mainly on the film's atoms beyond the defect's first neighbours at charge +1 and 0, in a trap that the film has anyway or that the defect made."]}, {"charges": "0/−1", "above_valence_edge_in_hse06_ev": null, "below_conduction_edge_in_hse06_ev": null, "above_valence_edge_by_site_in_hse06_ev": [null, null, null, null, null, null], "notes_on_hse06": ["At 3 of the 6 sites there is no value, as a carrier is spread over the cell at charge −1.", "At 2 of the 6 sites there is no value, as a carrier is spread over the cell at charge 0 and −1.", "At 1 of the 6 sites there is no value, as our model of point charges can't reliably place the carriers of charge −1."]}, {"charges": "+2/0", "above_valence_edge_in_hse06_ev": {"mean": 2.96, "standard_deviation": 0.21, "sites": 4}, "below_conduction_edge_in_hse06_ev": {"mean": -0.27, "standard_deviation": 0.1, "sites": 4}, "above_valence_edge_by_site_in_hse06_ev": [3.18, null, 2.93, null, 2.68, 3.04], "above_valence_edge_in_r2scan_ev": {"mean": 2.06, "standard_deviation": 0.19, "sites": 4}, "notes_on_hse06": ["At 4 of the 6 sites it lies above the conduction edge, so charge 0 is at best metastable.", "At 4 of the 6 sites a carrier lies mainly on the film's atoms beyond the defect's first neighbours at charge 0, in a trap that the film has anyway or that the defect made.", "At 2 of the 6 sites there is no value, as a carrier is spread over the cell at charge 0."]}], "states_in_hse06": [{"charge": "+2", "sites_where_it_is_the_lowest_of_the_charges_tried_somewhere_in_the_gap": 5, "sites_where_the_lowest_charge_is_unknown_as_one_has_no_energy": 1, "sites_by_unpaired_electrons": {"0": 6}, "bonds_of_the_added_Ta": {"O": {"mean_number": 5.5, "mean_length_angstrom": 1.99}}, "formation_energy_in_r2scan_ev": {"mean": -6.89, "standard_deviation": 0.35, "sites": 6}}, {"charge": "+1", "sites_by_where_its_carriers_lie": {"some spread over the cell": 5, "some trapped elsewhere in the film": 1}, "sites_where_it_is_the_lowest_of_the_charges_tried_somewhere_in_the_gap": 0, "sites_where_the_lowest_charge_is_unknown_as_one_has_no_energy": 1, "sites_by_unpaired_electrons": {"1": 1}, "sites_by_element_with_most_spin": {"In": 1}, "spin_on_the_added_Ta_where_the_state_has_unpaired_electrons": {"mean": 0.01, "sites": 1}, "bonds_of_the_added_Ta": {"O": {"mean_number": 6.0, "mean_length_angstrom": 2.0}}, "formation_energy_in_r2scan_ev": {"mean": -4.51, "sites": 1}}, {"charge": "0", "sites_by_where_its_carriers_lie": {"some trapped elsewhere in the film": 4, "some spread over the cell": 2}, "sites_where_it_is_the_lowest_of_the_charges_tried_somewhere_in_the_gap": 0, "sites_where_the_lowest_charge_is_unknown_as_one_has_no_energy": 1, "sites_by_unpaired_electrons": {"0": 4}, "bonds_of_the_added_Ta": {"O": {"mean_number": 5.8, "mean_length_angstrom": 1.99}}, "formation_energy_in_r2scan_ev": {"mean": -2.73, "standard_deviation": 0.49, "sites": 4}}, {"charge": "−1", "sites_by_where_its_carriers_lie": {"some spread over the cell": 5, "some trapped elsewhere in the film": 1}, "sites_where_it_is_the_lowest_of_the_charges_tried_somewhere_in_the_gap": 0, "sites_where_the_lowest_charge_is_unknown_as_one_has_no_energy": 1, "sites_by_unpaired_electrons": {"1": 1}, "sites_by_element_with_most_spin": {"In": 1}, "spin_on_the_added_Ta_where_the_state_has_unpaired_electrons": {"mean": 0.0, "sites": 1}, "bonds_of_the_added_Ta": {"O": {"mean_number": 6.0, "mean_length_angstrom": 1.99}}}], "film": {"cells": 6, "atoms_in_a_cell": {"Ga": 15, "In": 15, "O": 60, "Zn": 15}, "atoms_of_all_its_cells_by_number_of_bonds_in_r2scan": {"Ga": {"4": 48, "5": 37, "6": 5}, "In": {"5": 43, "6": 47}, "O": {"2": 1, "3": 147, "4": 210, "5": 2}, "Zn": {"3": 1, "4": 60, "5": 28, "6": 1}}, "density_in_r2scan_rvv10_g_per_cm3": 6.09, "static_dielectric_constant_in_r2scan": 12.78, "electronic_dielectric_constant_in_r2scan": 4.14, "gap_in_hse06_ev": 2.69, "gap_in_r2scan_ev": 1.5, "cells_found_to_trap_one_hole_stably_with_nothing_added_in_hse06": "6 of 6", "level_of_that_hole_above_valence_edge_in_hse06_ev": {"mean": 0.62, "standard_deviation": 0.11, "sites": 6}, "cells_found_to_trap_one_electron_stably_with_nothing_added_in_hse06": "0 of 6"}, "run_times": ["a batch of r²SCAN relaxations in our DFT code, 95 runs (105 atoms): 16 to 1,014 s each on 16 vCPUs (AMD EPYC).", "a batch of r²SCAN single points in our DFT code, 6 runs (105 atoms): 10 to 14 s each on 16 vCPUs (AMD EPYC).", "a batch of HSE06 relaxations in our DFT code, 38 runs (105 atoms): 86 to 2,849 s each on 16 vCPUs (AMD EPYC, Intel Xeon).", "a batch of HSE06 single points in our DFT code, 6 runs (105 atoms): 35 to 43 s each on 16 vCPUs (AMD EPYC).", "a further HSE06 relaxation in our DFT code (105 atoms): 598 s on 16 vCPUs (Intel Xeon).", "a further HSE06 relaxation in our DFT code, 2 runs (105 atoms): 1,169 to 1,290 s each on 8 vCPUs (Intel Xeon)."]}